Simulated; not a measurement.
{"formula": "CaUNbO6", "space_group": "P-31c", "property": "effective masses", "method": {"name": "r²SCAN+U without spin–orbit coupling or phonons, as the bare bands' conductivity masses, averaged over each edge's carriers at 300 K", "program": "The DFT code and BoltzTraP2 26.3.1"}, "notes": ["A carrier's mass is the harmonic mean over directions.", "The distance to the next band is the least at one k-point, among the states within 0.1 eV of the edge.", "A density-of-states mass is that of one band with both spins which would hold as many carriers.", "The moments are held in their order, which a real crystal may have lost at 300 K. Another order, even of nearly the same energy, can halve or double a heavy mass.", "Values are capped at 50 mₑ. A heavier mass is only rough, and the interpolation's noise can make it far too light.", "These masses can depend strongly on the U, and with the same U two codes differed by a quarter in one of our tests. Real carriers in such a crystal may hop as small polarons, which are left out.", "In reality an actinide's 5f bands are much changed by spin–orbit coupling and by correlation, which are left out, so the figures for any edge that is made of them are only a rough guide.", "Coordinates of k are in the reciprocal axes of the conventional cell.", "The remaining notes are on the crystal's structure and ground state.", "The ground state's moments on uranium are the spins alone, without the orbital moments that spin–orbit coupling brings. The real moments on uranium, and their order, may be quite different, or they may vanish.", "In our tests on UO₂, CeO₂ and CeF₃, the gap in r²SCAN+U was about 1 to 3 eV too narrow (against the measured gaps in Chen and Kaltsoyannis, J. Phys. Chem. C 126, 11426, 2022; Lukens et al., Chemical Science, 2023; and Itoh et al., Journal of Luminescence, 2009).", "With spin–orbit coupling a gap in r²SCAN+U is usually too narrow, so it needn't be nearer the real one than the gap without.", "r²SCAN+U can choose the wrong magnetic order, or give one to a crystal that really has none."], "caution": "Some of these results are doubtful; see the notes after them.", "values": {"electron_mass_mₑ": 7.7, "electron_masses_by_direction_mₑ": {"in the ab plane": 6.1, "along c": 16}, "electron_density_of_states_mass_mₑ": 11, "effective_density_of_conduction_states_at_300_K_per_cm3": 9e+20, "conduction_bottom_at": "near k = (0.33, 0, 0)", "distance_to_the_next_conduction_band_of_its_spin_eV": 0.0, "distance_to_the_conduction_bottom_of_the_other_spin_eV": 0.24, "hole_mass_mₑ": "over 50", "hole_masses_by_direction_mₑ": {"in the ab plane": "over 50", "along c": 42}, "hole_density_of_states_mass_mₑ": 27, "effective_density_of_valence_states_at_300_K_per_cm3": 3.6e+21, "valence_top_at": "M", "distance_to_the_next_valence_band_of_its_spin_eV": 0.0, "distance_to_the_valence_top_of_the_other_spin_eV": 1.26}, "structure": {"cell": {"a": 5.57, "c": 9.591}, "sites": [["Ca", "2b", 0, 0, 0], ["U", "2c", "1/3", "2/3", 0.25], ["Nb", "2d", "2/3", "1/3", 0.25], ["O", "12i", 0.0206, 0.3729, 0.6394]], "relaxed_in": "r²SCAN+U (U = 1 eV on uranium)", "starting_structure": "a calculated one from the Alexandria database"}, "ground_state": {"method": "r²SCAN+U", "program": "dft", "energy_above_hull_meV_per_atom": 63, "magnetic_order": "ferromagnetic", "kind_of_order_is_decided_in_this_method": false}, "notes_on_the_results": {"notes": ["The valence band comes within 0.02 eV of its top at a point near k = (0.33, 0, 0) too.", "Holes, whose edge lies at M: 80 mₑ in the ab plane and 41.5 along c, with a harmonic mean of 61. Their band comes within 0.02 eV of that edge at a point near k = (0.33, 0, 0), where the gap counts as direct. Their density-of-states mass, that of one band with both spins which would hold as many carriers as all their valleys do, is 27.2 mₑ. At the edge's own wavevector, the next band of its spin lies 0.02 eV lower. Among the states within 0.1 eV of the edge, that vertical distance falls to zero. The other spin's edge lies about 1.26 eV lower.", "The remaining notes are on the crystal's structure and ground state.", "The magnetic order is undecided, since the lowest states are too close to rank with confidence."], "on_the_method": {"known_error": "We have no test on magnets or on bands as narrow as its electrons' and holes', whose masses depend strongly on the functional and the U, and whose real carriers often hop as small polarons."}}, "run_times": {"this_property": ["r²SCAN+U single point with band energies, 5 runs (18 atoms, 196 k-points, spin-polarised): from 14 s (bands at 1 k-point) to 84 s (bands at 320 k-points) on 16 vCPUs (Intel Xeon), summing to 4.3 min.", "BoltzTraP2, band interpolation and Boltzmann transport (18 atoms, 12 bands, 185 irreducible k-points): 6 s on 4 vCPUs (AMD EPYC).", "Together these used 69 vCPU-minutes."]}}